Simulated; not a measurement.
{"series": "A metal's adatom takes a ligand from the terrace and desorbs (the metal and its face: Nb on Nb(110); the element that it takes: Cl; its other ligands, which are O atoms: 0; the atoms of that element on the cell's terrace: 4)", "what_changes": "the atoms of that element that it already has", "about": "These values are gathered from the members' own records, and the series may have further members that aren't given here. A pair of members is compared in the methods that have both. The methods disagree on it if two put it in opposite orders, each by more than any stated margin, and it's otherwise too close to tell if one is within that margin. Signs are counted likewise. A percentage is null where the mean size is within the margin. Agreement between methods doesn't show that they're right.", "quantities": [{"quantity": "the barrier to the ligand's uptake, from the lowest earlier minimum, in eV", "methods_and_checks": ["Plane-wave PAW DFT on slabs in the DFT code, with no zero-point terms. A learned potential proposed the structures, r²SCAN+rVV10 converged them, and any other method is a single point on those. This sort of step hasn't been checked against measurements. In a related check of 14 measured bonds of H, O, Cl and I atoms to metals, r²SCAN+rVV10 overbound by a mean 12% (28% in the four with a halogen), where RPBE erred by 5%. RPBE has no dispersion term, so can put a state that dispersion binds, as it does a large adsorbed molecule, far too high. The methods' agreement is therefore also counted without it. Each member's path starts from just one arrangement. So a difference of several tenths of an eV, or as much as a barrier itself, may only reflect the side from which the ligand comes, or a missed path."], "members": [{"member": "1", "note": "Its own record lists a doubt. One of its adsorbed product's ligands still sits in a hollow of the terrace. The barrier's saddle is that of the approach across the terrace, with the new bond's atoms still 3.8 Å apart. Its path ends 0.27 eV above the lowest adsorbed product found.", "r²SCAN+rVV10": 0.48, "rev-vdW-DF2": 0.42, "RPBE": 0.38}, {"member": "2", "note": "Its own record lists a doubt. One of its adsorbed product's ligands still sits in a hollow of the terrace. The barrier's saddle is that of the approach across the terrace, with the new bond's atoms still 4.3 Å apart. The new bond forms over another saddle than the barrier's, which r²SCAN+rVV10 puts at +0.58 eV from the surface before the step.", "r²SCAN+rVV10": 0.58, "rev-vdW-DF2": 0.49, "RPBE": 0.46}, {"member": "3", "note": "Its own record lists a doubt. One of its adsorbed product's ligands still sits in a hollow of the terrace. The barrier's saddle is that of the approach across the terrace, with the new bond's atoms still 5.0 Å apart. The new bond forms over another saddle than the barrier's, which r²SCAN+rVV10 puts at +0.50 eV from the surface before the step.", "r²SCAN+rVV10": 0.72, "rev-vdW-DF2": 0.58, "RPBE": 0.51}, {"member": "4", "note": "No path was found."}], "agreement": {"margin": 0.03, "all methods but RPBE": {"on_each_member's_sign": {"agree": 3, "disagree": 0}, "on_each_pair's_order": {"agree": 3, "disagree": 0}}, "all methods": {"on_each_member's_sign": {"agree": 3, "disagree": 0}, "on_each_pair's_order": {"agree": 3, "disagree": 0}}, "rev-vdW-DF2 against r²SCAN+rVV10": {"on_each_member's_sign": {"agree": 3, "disagree": 0}, "on_each_pair's_order": {"agree": 3, "disagree": 0}, "mean_difference": -0.0967, "mean_absolute_difference_as_percent_of_the_mean_size": 16.3, "mean_absolute_difference_in_changes_between_members_as_percent_of_their_mean_size": 33.3}, "RPBE against r²SCAN+rVV10": {"on_each_member's_sign": {"agree": 3, "disagree": 0}, "on_each_pair's_order": {"agree": 3, "disagree": 0}, "mean_difference": -0.143, "mean_absolute_difference_as_percent_of_the_mean_size": 24.2, "mean_absolute_difference_in_changes_between_members_as_percent_of_their_mean_size": 45.8}}}, {"quantity": "the reaction energy of the ligand's uptake, to the lowest adsorbed product found, in eV", "methods_and_checks": ["Plane-wave PAW DFT on slabs in the DFT code, with no zero-point terms. A learned potential proposed the structures, r²SCAN+rVV10 converged them, and any other method is a single point on those. This sort of step hasn't been checked against measurements. In a related check of 14 measured bonds of H, O, Cl and I atoms to metals, r²SCAN+rVV10 overbound by a mean 12% (28% in the four with a halogen), where RPBE erred by 5%. RPBE has no dispersion term, so can put a state that dispersion binds, as it does a large adsorbed molecule, far too high. The methods' agreement is therefore also counted without it."], "members": [{"member": "1", "note": "Its own record lists a doubt. One of its adsorbed product's ligands still sits in a hollow of the terrace.", "r²SCAN+rVV10": 0.01, "rev-vdW-DF2": -0.03, "RPBE": -0.03}, {"member": "2", "note": "Its own record lists a doubt. One of its adsorbed product's ligands still sits in a hollow of the terrace.", "r²SCAN+rVV10": 0.46, "rev-vdW-DF2": 0.37, "RPBE": 0.37}, {"member": "3", "note": "Its own record lists a doubt. One of its adsorbed product's ligands still sits in a hollow of the terrace.", "r²SCAN+rVV10": 0.19, "rev-vdW-DF2": 0.16, "RPBE": 0.19}, {"member": "4", "note": "Its own record lists a doubt.", "r²SCAN+rVV10": 1.01, "rev-vdW-DF2": 0.84, "RPBE": 0.57}], "agreement": {"margin": 0.03, "all methods but RPBE": {"on_each_member's_sign": {"agree": 3, "disagree": 0, "too_close_to_tell": 1}, "on_each_pair's_order": {"agree": 6, "disagree": 0}}, "all methods": {"on_each_member's_sign": {"agree": 3, "disagree": 0, "too_close_to_tell": 1}, "on_each_pair's_order": {"agree": 6, "disagree": 0}}, "rev-vdW-DF2 against r²SCAN+rVV10": {"on_each_member's_sign": {"agree": 3, "disagree": 0, "too_close_to_tell": 1}, "on_each_pair's_order": {"agree": 6, "disagree": 0}, "mean_difference": -0.0825, "mean_absolute_difference_as_percent_of_the_mean_size": 19.8, "mean_absolute_difference_in_changes_between_members_as_percent_of_their_mean_size": 14.4}, "RPBE against r²SCAN+rVV10": {"on_each_member's_sign": {"agree": 3, "disagree": 0, "too_close_to_tell": 1}, "on_each_pair's_order": {"agree": 6, "disagree": 0}, "mean_difference": -0.143, "mean_absolute_difference_as_percent_of_the_mean_size": 34.1, "mean_absolute_difference_in_changes_between_members_as_percent_of_their_mean_size": 41.9}}}, {"quantity": "the desorption energy of the lowest adsorbed product found, in eV", "methods_and_checks": ["Plane-wave PAW DFT on slabs in the DFT code, with no zero-point terms. A learned potential proposed the structures, r²SCAN+rVV10 converged them, and any other method is a single point on those. This sort of step hasn't been checked against measurements. In a related check of 14 measured bonds of H, O, Cl and I atoms to metals, r²SCAN+rVV10 overbound by a mean 12% (28% in the four with a halogen), where RPBE erred by 5%. RPBE has no dispersion term, so can put a state that dispersion binds, as it does a large adsorbed molecule, far too high. The methods' agreement is therefore also counted without it."], "members": [{"member": "1", "note": "Its own record lists a doubt. One of its adsorbed product's ligands still sits in a hollow of the terrace.", "r²SCAN+rVV10": 5.35, "rev-vdW-DF2": 5.32, "RPBE": 3.69}, {"member": "2", "note": "Its own record lists a doubt. One of its adsorbed product's ligands still sits in a hollow of the terrace.", "r²SCAN+rVV10": 5.32, "rev-vdW-DF2": 5.05, "RPBE": 3.07}, {"member": "3", "note": "Its own record lists a doubt. One of its adsorbed product's ligands still sits in a hollow of the terrace.", "r²SCAN+rVV10": 5.83, "rev-vdW-DF2": 5.23, "RPBE": 2.88}, {"member": "4", "note": "Its own record lists a doubt.", "r²SCAN+rVV10": 6.46, "rev-vdW-DF2": 5.66, "RPBE": 3.4}], "agreement": {"margin": 0.03, "all methods but RPBE": {"on_each_member's_sign": {"agree": 4, "disagree": 0}, "on_each_pair's_order": {"agree": 4, "disagree": 1, "too_close_to_tell": 1}}, "all methods": {"on_each_member's_sign": {"agree": 4, "disagree": 0}, "on_each_pair's_order": {"agree": 2, "disagree": 3, "too_close_to_tell": 1}}, "rev-vdW-DF2 against r²SCAN+rVV10": {"on_each_member's_sign": {"agree": 4, "disagree": 0}, "on_each_pair's_order": {"agree": 4, "disagree": 1, "too_close_to_tell": 1}, "mean_difference": -0.425, "mean_absolute_difference_as_percent_of_the_mean_size": 7.4, "mean_absolute_difference_in_changes_between_members_as_percent_of_their_mean_size": 67.7}, "RPBE against r²SCAN+rVV10": {"on_each_member's_sign": {"agree": 4, "disagree": 0}, "on_each_pair's_order": {"agree": 2, "disagree": 3, "too_close_to_tell": 1}, "mean_difference": -2.48, "mean_absolute_difference_as_percent_of_the_mean_size": 43.2, "mean_absolute_difference_in_changes_between_members_as_percent_of_their_mean_size": 125.6}}}, {"quantity": "the reaction energy, to the product in the gas, in eV", "methods_and_checks": ["Plane-wave PAW DFT on slabs in the DFT code, with no zero-point terms. A learned potential proposed the structures, r²SCAN+rVV10 converged them, and any other method is a single point on those. This sort of step hasn't been checked against measurements. In a related check of 14 measured bonds of H, O, Cl and I atoms to metals, r²SCAN+rVV10 overbound by a mean 12% (28% in the four with a halogen), where RPBE erred by 5%. RPBE has no dispersion term, so can put a state that dispersion binds, as it does a large adsorbed molecule, far too high. The methods' agreement is therefore also counted without it."], "members": [{"member": "1", "note": "Its own record lists a doubt. One of its adsorbed product's ligands still sits in a hollow of the terrace.", "r²SCAN+rVV10": 5.36, "rev-vdW-DF2": 5.29, "RPBE": 3.65}, {"member": "2", "note": "Its own record lists a doubt. One of its adsorbed product's ligands still sits in a hollow of the terrace.", "r²SCAN+rVV10": 5.78, "rev-vdW-DF2": 5.42, "RPBE": 3.44}, {"member": "3", "note": "Its own record lists a doubt. One of its adsorbed product's ligands still sits in a hollow of the terrace.", "r²SCAN+rVV10": 6.02, "rev-vdW-DF2": 5.39, "RPBE": 3.07}, {"member": "4", "note": "Its own record lists a doubt.", "r²SCAN+rVV10": 7.47, "rev-vdW-DF2": 6.5, "RPBE": 3.97}], "agreement": {"margin": 0.03, "all methods but RPBE": {"on_each_member's_sign": {"agree": 4, "disagree": 0}, "on_each_pair's_order": {"agree": 5, "disagree": 0, "too_close_to_tell": 1}}, "all methods": {"on_each_member's_sign": {"agree": 4, "disagree": 0}, "on_each_pair's_order": {"agree": 3, "disagree": 3}}, "rev-vdW-DF2 against r²SCAN+rVV10": {"on_each_member's_sign": {"agree": 4, "disagree": 0}, "on_each_pair's_order": {"agree": 5, "disagree": 0, "too_close_to_tell": 1}, "mean_difference": -0.508, "mean_absolute_difference_as_percent_of_the_mean_size": 8.2, "mean_absolute_difference_in_changes_between_members_as_percent_of_their_mean_size": 45.2}, "RPBE against r²SCAN+rVV10": {"on_each_member's_sign": {"agree": 4, "disagree": 0}, "on_each_pair's_order": {"agree": 3, "disagree": 3}, "mean_difference": -2.62, "mean_absolute_difference_as_percent_of_the_mean_size": 42.6, "mean_absolute_difference_in_changes_between_members_as_percent_of_their_mean_size": 91.0}}}]}